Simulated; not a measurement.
{"formula": "CeRu4Sb12", "space_group": "Im-3", "property": "magnetic moments under pressure", "method": {"name": "r²SCAN, from cells of slightly less and more volume with the shape and atoms relaxed, at 0 K", "program": "dft", "known_error": "In our tests of r²SCAN on three strongly magnetic metals, the net moment's fall with pressure was within 12% of the measured one in two of them, but three times too small in YFe₂, and in 29 crystals whose d ln m/d ln V was 1 or more, another meta-GGA found no magnetic order in half, and typically differed by a factor of two in the rest."}, "notes": ["The values leave out spin–orbit coupling.", "The remaining notes are on the crystal's structure and ground state.", "r²SCAN leaves the 4f electron of trivalent Ce at the Fermi level, which can make an insulator a metal. A partly filled 4f shell has several states in r²SCAN, and a calculation can end in one that is up to 0.1 eV per atom above the lowest.", "r²SCAN can give a metal moments that are too large, or that the real one lacks, and can choose the wrong order."], "values": {"log_moment_slope_with_log_volume": 0.12, "hydrostatic_bulk_modulus_GPa": 103}, "measured": ["The measured bulk modulus is 96.6 GPa, at 4.2 K, from ultrasonic elastic constants, on a single crystal (Nakanishi et al., arXiv:cond-mat/0609502, 2006).", "Crystals usually soften as they warm, so a modulus that is measured at room temperature tends to lie below the true one at 0 K.", "Measured: bulk modulus 96.6 GPa (filled skutterudite, single crystal, 4.2 K, ultrasonic phase comparison)."], "structure": {"cell": {"a": 9.327}, "sites": [["Ce", "2a", 0, 0, 0], ["Ru", "8c", 0.25, 0.25, 0.25], ["Sb", "24g", 0, 0.1579, 0.3409]], "relaxed_in": "r²SCAN", "starting_structure": "a calculated one from the Materials Project"}, "ground_state": {"method": "r²SCAN", "program": "dft", "energy_above_hull_meV_per_atom": 0, "magnetic_order": "antiferromagnetic"}, "notes_on_the_results": {"notes": ["With 2% less and more volume (steps of 0.02 in ln V), and the shape and atoms relaxed, in the same magnetic order, the pressure changes by +2.16 and −1.96 GPa, which is a bulk modulus of 103 GPa.", "The integral of the spin density's size, which is 0.08 μB per atom, changes by −0.35% when squeezed and by +0.12% when stretched, so d ln m/d ln V is 0.12."]}, "run_times": {"this_property": ["r²SCAN relaxation in a fixed cell, 3 runs (34 atoms, 108 k-points, spin-polarised, 3 steps): 3.4 to 7.3 min each on 16 vCPUs (AMD EPYC), summing to 15 min."]}}